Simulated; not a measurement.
{"formula": "La4MgAgZn2", "space_group": "R-3m", "property": "electric field gradients and quadrupole couplings", "method": {"name": "r²SCAN", "program": "dft", "known_error": "In our tests on 74 crystals, 83 quadrupole couplings of various elements lay typically 10% from the measured ones, and within 25% four times in five, though small ones can be far off."}, "notes": ["The gradients are for atoms at rest. Vzz is the tensor's principal value of largest size. A coupling is the size of eQVzz/h, for the isotope's tabulated quadrupole moment Q (Stone, IAEA, INDC(NDS)-0833, 2021). A site's number counts its element's sites in the structure's order."], "caution": "Some of these results are doubtful; see the notes after them.", "structure": {"cell": {"a": 5.406, "c": 26.474}, "sites": [["La", "6c", 0, 0, 0.1281], ["La", "6c", 0, 0, 0.3792], ["Mg", "3a", 0, 0, 0], ["Ag", "3b", 0, 0, 0.5], ["Zn", "6c", 0, 0, 0.2579]], "relaxed_in": "r²SCAN", "starting_structure": "a calculated one from the Alexandria database"}, "values": {"sites": {"La1": {"Vzz_1e21_V_per_m2": -0.64, "asymmetry": 0.0, "Vzz_axis": "along c (along its bonds to Mg and Zn)", "isotope": "139La", "quadrupole_coupling_size_MHz": 3.2, "highest_NQR_line_MHz": 0.686}, "La2": {"Vzz_1e21_V_per_m2": 0.5, "asymmetry": 0.0, "Vzz_axis": "along c (along its bonds to Ag and Zn)", "isotope": "139La", "quadrupole_coupling_size_MHz": 2.47, "highest_NQR_line_MHz": 0.53}, "Mg": {"Vzz_1e21_V_per_m2": -0.26, "asymmetry": 0.0, "isotope": "25Mg", "quadrupole_coupling_size_MHz": 1.26, "highest_NQR_line_MHz": 0.377}, "Ag": {"Vzz_1e21_V_per_m2": 2.97, "asymmetry": 0.0}, "Zn": {"Vzz_1e21_V_per_m2": 0.28, "asymmetry": 0.0, "isotope": "67Zn", "quadrupole_coupling_size_MHz": 0.813, "highest_NQR_line_MHz": 0.244}}}, "ground_state": {"method": "r²SCAN", "program": "dft", "energy_above_hull_meV_per_atom": 25, "magnetic_order": "none"}, "notes_on_the_results": {"notes": ["At La1, a coarser mesh of k-points changes the gradient by 12%.", "At La2, a coarser mesh of k-points changes the gradient by 10%.", "At Mg, Ag and Zn, a coarser mesh of k-points may change the gradient by up to a quarter, or by 0.04 × 10²¹ V/m² where it is small."]}, "run_times": {"this_property": ["r²SCAN single point with electric field gradients, 2 runs (8 atoms): 9 s (864 k-points) and 19 s (2,048 k-points) on 16 vCPUs (AMD EPYC)."]}}